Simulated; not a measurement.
{"formula": "KCo3Fe(PO4)3", "space_group": "Pnnm", "property": "orbital make-up of the electronic states", "method": {"name": "r²SCAN+U (U = 2.3 eV on Co and 2.5 eV on Fe), with Löwdin's projections of the states", "program": "our DFT code", "known_error": "In our tests on eleven compounds of Cr to Ni, VASP's U, which acts on other orbitals than our DFT code's, gave the d states 1 to 9 points more of the valence edge, in one made the lowest empty state another band's, and moved the d states' centre up by up to 0.4 eV and the anion's p down by up to 0.6 in the five where those were compared, while another choice of orbitals often changes a share by 10 to 60% of itself."}, "notes": ["Our DFT code projects the states on free atoms' orbitals, made orthogonal by Löwdin's method, and our own script averages over energy, so counts and shares are approximate.", "A shell's centre is the mean energy of the middle 80% of its filled states, over all its element's atoms, and its marks are the means around their 10% and 90% points. Its count includes its share of the bonds, so a formally empty shell has one too.", "What a shell has below the lowest energy that is counted, as in the 2s bands of N, O and F, is left out, so its count can be short.", "Energies are from the valence-band top, and states are counted down to −12 eV, or −17 for K 3p. A shell may have gaps between its marks, so its centre is a mean and needn't be a level. Weight in a distant band can pull a mark far out, and the centre too.", "The U lowers the filled states of the shell that it acts on and raises the empty ones, so these figures depend on its size.", "The shares of the highest filled and the lowest empty state are means over any states that are degenerate with them. Those within 0.3 eV can differ, since a flatter band nearby can outweigh that state.", "The rest of the states lies in shells that aren't named, such as most elements' outer s, or in no orbital, as between the atoms. Most metals' empty p shells aren't projected on, so their neighbours' counts and shares take in part of that weight.", "The remaining notes are on the crystal's structure and ground state.", "In our tests on oxides, the gap in r²SCAN with a U missed measured ones by 0.5 eV on average, and was about as often too wide as too narrow.", "r²SCAN+U can choose the wrong magnetic order, or give one to a crystal that really has none."], "caution": "The crystal's structure or ground state is in some doubt; see the notes after the results.", "values": {"filled_shells": {"K 3p": {"electrons_per_atom": 6.0, "centre_eV": -12.87, "lower_mark_eV": -13.0, "upper_mark_eV": -12.8}, "Co 3d": {"electrons_per_atom": 7.2, "centre_eV": -3.56, "lower_mark_eV": -6.5, "upper_mark_eV": -1.4}, "Fe 3d": {"electrons_per_atom": 6.2, "centre_eV": -3.34, "lower_mark_eV": -6.2, "upper_mark_eV": -0.4}, "P 3p": {"electrons_per_atom": 1.0, "centre_eV": -6.85, "lower_mark_eV": -8.1, "upper_mark_eV": -3.8}, "O 2p": {"electrons_per_atom": 5.1, "centre_eV": -4.68, "lower_mark_eV": -8.1, "upper_mark_eV": -2.0}}, "shares_within_0.3_eV_of_the_valence_band_top_percent": {"Fe 3d": 87, "O 2p": 10, "Co 3d": 1, "the rest": 1}, "shares_within_0.3_eV_of_the_conduction_band_bottom_percent": {"Co 3d": 95, "O 2p": 2, "Fe 3d": 1, "the rest": 2}, "shares_of_the_highest_filled_state_percent": {"Fe 3d": 89, "O 2p": 9, "Co 3d": 1, "the rest": 1}, "shares_of_the_lowest_empty_state_percent": {"Co 3d": 96, "O 2p": 2, "the rest": 2}, "other_spins_edge_below_the_valence_band_top_eV": 0.83, "other_spins_edge_above_the_conduction_band_bottom_eV": 0.54, "top_and_bottom_have_opposite_spins": false}, "structure": {"cell": {"a": 9.682, "b": 16.552, "c": 6.189}, "sites": [["K", "4g", 0.2012, 0.0346, 0], ["Co", "4g", 0.0417, 0.5904, 0], ["Co", "8h", 0.2445, 0.297, 0.2508], ["Fe", "4g", 0.4841, 0.6406, 0], ["P", "4g", 0.0378, 0.2182, 0], ["P", "4g", 0.2887, 0.4617, 0], ["P", "4g", 0.4526, 0.1664, 0], ["O", "4g", 0.102, 0.3057, 0], ["O", "4g", 0.1208, 0.7752, 0], ["O", "4g", 0.131, 0.4766, 0], ["O", "4g", 0.3568, 0.5435, 0], ["O", "4g", 0.388, 0.8214, 0], ["O", "4g", 0.3813, 0.2528, 0], ["O", "8h", 0.0932, 0.6215, 0.2983], ["O", "8h", 0.0943, 0.1785, 0.2049], ["O", "8h", 0.1681, 0.9102, 0.3009]], "relaxed_in": "r²SCAN+U (U = 2.3 eV on Co and 2.5 eV on Fe)", "starting_structure": "a calculated one from the Materials Project"}, "ground_state": {"method": "r²SCAN+U", "program": "our DFT code", "energy_above_hull_meV_per_atom": 1, "magnetic_order": "ferrimagnetic", "kind_of_order_is_decided_in_this_method": false}, "notes_on_the_results": {"notes": ["The highest energy at which K 3p holds most of the states is −12.81 eV, and the next band begins 2.25 eV above that.", "The remaining notes are on the crystal's structure and ground state.", "The magnetic order is undecided, since the lowest states are too close to rank with confidence.", "The electrons with a U may settle in several states, and this is the lowest that a search found in this cell."]}, "run_times": {"this_property": ["Our DFT code, r²SCAN+U single point with density of states (80 atoms, 36 k-points, 216-point k-mesh for the density of states, spin-polarised): 18 min on 16 vCPUs (Intel Xeon)."]}}